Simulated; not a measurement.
{"material": "amorphous Ga₀.₈Sr₀.₂O₁.₄ on 4H-SiC", "family": "amorphous insulators on GaN and silicon carbide", "design": {"channel": "4H-SiC", "host": "Ga", "guest": "Sr", "share": 0.2, "nitrogen": 0}, "what": "one cell of amorphous Ga₀.₈Sr₀.₂O₁.₄", "formula": "Ga40Sr10O70", "method": "Quenched from the melt with the learned potential PET-MAD, which also gave the vibrations, and relaxed with its cell in r²SCAN (our DFT code). The gap with vibrations is from one snapshot, so its difference from the gap at rest is noisy. A gap is at Γ. It passes over one filled level for every 20 anions, and up to as many empty ones that are spread over fewer than ten atoms. The optical permittivity is from r²SCAN in VASP.", "check_against_measurements": {"summary": "Barriers for holes were compared with 18 photoemission values from three groups, mostly of simple oxides on GaN. A change of insulator within one group's values was 0.63 eV off, against 1.03 eV for predicting no change, but among the metal oxides alone it was hardly better than predicting no change. Barriers for electrons failed the same check (1.6 eV off, no better than no change), and oxynitrides, the interface's own dipole and the other properties are unchecked.", "properties": {"barrier for holes": {"bar": "missed, with an error in a change of 0.63 eV, where 0.5 was allowed and predicting no change gives 1.03", "least_change_taken_as_resolved": "0.65 eV"}}, "failed": {"barrier for electrons": "an error in a change of 1.63 eV, against a bar of 0.50 and 1.60 for predicting no change"}}, "known_limit": "Against 12 measured cases on GaN and SiC, ten of this method's conduction edges were within about 0.8 eV, as often high as low. MgO's was about 3 eV too low, and that of an oxide of Al and Ti 1.5 eV too high. So a change in the barrier for electrons between insulators was no better than predicting none.", "caveats": ["By our own rule, a cell is partly crystallised if its cations' strongest Bragg peak is over half a perfect crystal's. Glassy ones have 0.15 to 0.4 of it, and some lie between.", "The hybrid's gaps of these glasses can miss those of real films by about 2 eV either way. Silica's is 9.9 eV against a measured 8.9 (Afanas'ev and Stesmans, 2000), and MgO's barriers on GaN are 2.3 eV for holes and 0.1 for electrons, against a measured 1.2 and 2.8 (Supardan and colleagues, 2019)."], "quench_ps": 15.0, "partly_crystallised": false, "density_g_cm3": 4.671, "optical_permittivity_zz": 3.161, "gap_ev": {"r2scan": 3.049, "hse06": 4.166, "dielectric_dependent_pbe0": 5.557, "dielectric_dependent_pbe0_with_vibrations": 5.388}, "cations": {"Ga": {"anions_around": 4.225, "median_bond_angstrom": 1.862}, "Sr": {"anions_around": 6.7, "median_bond_angstrom": 2.617}}, "largest_force_left_ev_angstrom": 0.052, "structure_from_learned_potential": {"lattice_angstrom": [[11.9, 0.0, 0.0], [0.0, 11.9, 0.0], [0.0, 0.0, 11.9]], "sites_fractional": [["Ga", 0.6702, 0.3858, 0.2508], ["O", 0.8026, 0.1169, 0.119], ["Ga", 0.8939, 0.2149, 0.2044], ["O", 0.4259, 0.3902, 0.4717], ["O", 0.5896, 0.7772, 0.4036], ["O", 0.8925, 0.0015, 0.5042], ["O", 0.122, 0.9961, 0.4242], ["Ga", 0.8221, 0.9638, 0.1425], ["O", 0.5997, 0.4499, 0.9584], ["Ga", 0.551, 0.448, 0.5572], ["O", 0.9277, 0.5646, 0.7325], ["Sr", 0.7385, 0.4714, 0.7881], ["O", 0.6849, 0.2684, 0.7937], ["O", 0.1342, 0.7347, 0.2355], ["Ga", 0.692, 0.9042, 0.652], ["O", 0.7531, 0.4403, 0.3702], ["O", 0.2202, 0.0903, 0.2071], ["O", 0.5004, 0.6531, 0.0156], ["O", 0.0505, 0.1719, 0.5937], ["O", 0.1146, 0.4361, 0.5562], ["O", 0.822, 0.6976, 0.3558], ["O", 0.6182, 0.6279, 0.8086], ["O", 0.5569, 0.8115, 0.6358], ["O", 0.831, 0.2236, 0.3541], ["O", 0.262, 0.8704, 0.8371], ["Ga", 0.8261, 0.067, 0.3856], ["Ga", 0.2716, 0.7574, 0.3011], ["O", 0.0956, 0.4982, 0.3225], ["Ga", 0.2968, 0.2088, 0.1402], ["Ga", 0.784, 0.321, 0.465], ["Ga", 0.9714, 0.4472, 0.6425], ["Sr", 0.932, 0.7779, 0.7095], ["Ga", 0.5357, 0.2856, 0.7661], ["O", 0.5179, 0.4317, 0.7151], ["Sr", 0.9939, 0.8441, 0.3337], ["O", 0.5771, 0.5024, 0.2127], ["Ga", 0.3188, 0.1969, 0.6667], ["Ga", 0.4967, 0.5463, 0.8757], ["O", 0.658, 0.0571, 0.6517], ["O", 0.0055, 0.3411, 0.7534], ["O", 0.4624, 0.2341, 0.8922], ["Ga", 0.531, 0.7488, 0.7793], ["Ga", 0.5875, 0.1617, 0.5452], ["O", 0.9229, 0.5216, 0.5044], ["Ga", 0.9371, 0.2205, 0.6889], ["O", 0.0965, 0.2533, 0.3634], ["O", 0.1154, 0.4923, 0.9009], ["O", 0.683, 0.5664, 0.5514], ["Ga", 0.3325, 0.3146, 0.898], ["O", 0.7206, 0.8763, 0.0556], ["Ga", 0.7939, 0.575, 0.4411], ["O", 0.2376, 0.2734, 0.0124], ["O", 0.5344, 0.8655, 0.8735], ["O", 0.2645, 0.2279, 0.5234], ["Ga", 0.2198, 0.9391, 0.7062], ["Ga", 0.0978, 0.5947, 0.196], ["Ga", 0.8518, 0.4867, 0.0894], ["Ga", 0.6765, 0.9123, 0.9127], ["Ga", 0.5816, 0.6897, 0.5358], ["Ga", 0.3715, 0.733, 0.061], ["O", 0.5903, 0.255, 0.2373], ["O", 0.1963, 0.4874, 0.1384], ["Ga", 0.3704, 0.9876, 0.1924], ["Ga", 0.2639, 0.7212, 0.8205], ["Ga", 0.0368, 0.0204, 0.5493], ["O", 0.9251, 0.8477, 0.1366], ["O", 0.0631, 0.711, 0.4971], ["O", 0.297, 0.3118, 0.2682], ["O", 0.3975, 0.8834, 0.0763], ["O", 0.7613, 0.8789, 0.7867], ["O", 0.4032, 0.6551, 0.7887], ["O", 0.3612, 0.4668, 0.9233], ["O", 0.4135, 0.1173, 0.1055], ["O", 0.4628, 0.1452, 0.4252], ["O", 0.2874, 0.867, 0.5856], ["O", 0.8789, 0.1188, 0.7803], ["O", 0.3168, 0.9011, 0.3117], ["O", 0.4705, 0.5851, 0.5331], ["Sr", 0.3115, 0.4999, 0.6554], ["Ga", 0.1317, 0.3605, 0.2485], ["O", 0.0704, 0.9292, 0.6676], ["Sr", 0.5777, 0.808, 0.1889], ["Ga", 0.1077, 0.099, 0.3126], ["Ga", 0.6088, 0.5554, 0.0713], ["O", 0.52, 0.9876, 0.2593], ["O", 0.6518, 0.065, 0.9069], ["Sr", 0.0405, 0.2999, 0.9446], ["Sr", 0.4371, 0.9295, 0.4662], ["O", 0.7778, 0.9339, 0.302], ["O", 0.7875, 0.3592, 0.1487], ["O", 0.7709, 0.8144, 0.5563], ["O", 0.4763, 0.1958, 0.652], ["O", 0.2765, 0.6707, 0.4316], ["O", 0.7542, 0.6154, 0.0836], ["O", 0.0178, 0.3017, 0.1558], ["O", 0.2859, 0.072, 0.7408], ["O", 0.6409, 0.311, 0.5302], ["Ga", 0.9795, 0.5601, 0.8803], ["Ga", 0.5716, 0.1215, 0.3076], ["O", 0.2534, 0.6775, 0.9758], ["O", 0.9348, 0.7036, 0.917], ["Sr", 0.4054, 0.0159, 0.9105], ["O", 0.9604, 0.5937, 0.1291], ["Ga", 0.1203, 0.2833, 0.5125], ["O", 0.2816, 0.3185, 0.7523], ["Ga", 0.727, 0.1188, 0.7842], ["Ga", 0.0648, 0.5617, 0.459], ["Ga", 0.3663, 0.265, 0.4101], ["Ga", 0.7411, 0.8196, 0.4056], ["O", 0.8675, 0.3264, 0.5922], ["O", 0.3775, 0.6888, 0.209], ["O", 0.6685, 0.0884, 0.4281], ["O", 0.1885, 0.6683, 0.6951], ["O", 0.9597, 0.0737, 0.2669], ["Ga", 0.8805, 0.7234, 0.0596], ["Sr", 0.6303, 0.2301, 0.027], ["O", 0.886, 0.4494, 0.945], ["Ga", 0.2326, 0.5226, 0.9914], ["Ga", 0.2063, 0.7416, 0.5545], ["Sr", 0.3997, 0.528, 0.3259]]}, "structure_after_r2scan": {"lattice_angstrom": [[12.43, -0.111, -0.135], [-0.111, 11.541, 0.155], [-0.135, 0.155, 11.863]], "sites_fractional": [["Ga", 0.6664, 0.3907, 0.2595], ["O", 0.7861, 0.1205, 0.1172], ["Ga", 0.8633, 0.2281, 0.204], ["O", 0.4312, 0.3791, 0.4856], ["O", 0.6033, 0.7743, 0.402], ["O", 0.9003, 0.9831, 0.4896], ["O", 0.1148, 0.0077, 0.4028], ["Ga", 0.8086, 0.9642, 0.1382], ["O", 0.6015, 0.4452, 0.9588], ["Ga", 0.5566, 0.4401, 0.5627], ["O", 0.9325, 0.5651, 0.7349], ["Sr", 0.7401, 0.4805, 0.7908], ["O", 0.6843, 0.2723, 0.7985], ["O", 0.1419, 0.7426, 0.2266], ["Ga", 0.6866, 0.9026, 0.6591], ["O", 0.7503, 0.4443, 0.3789], ["O", 0.1405, 0.2054, 0.1823], ["O", 0.511, 0.6496, 0.0175], ["O", 0.0476, 0.1676, 0.5873], ["O", 0.1173, 0.4388, 0.5613], ["O", 0.8307, 0.7046, 0.368], ["O", 0.6134, 0.6319, 0.8083], ["O", 0.5558, 0.8133, 0.63], ["O", 0.8187, 0.2269, 0.3608], ["O", 0.2569, 0.8624, 0.8349], ["Ga", 0.8228, 0.066, 0.385], ["Ga", 0.2742, 0.7551, 0.2955], ["O", 0.088, 0.5047, 0.3185], ["Ga", 0.284, 0.2282, 0.1451], ["Ga", 0.7809, 0.3204, 0.4767], ["Ga", 0.9769, 0.4458, 0.649], ["Sr", 0.9221, 0.7897, 0.7178], ["Ga", 0.5396, 0.2764, 0.7703], ["O", 0.5219, 0.4275, 0.7184], ["Sr", 0.9948, 0.8409, 0.3216], ["O", 0.5834, 0.5138, 0.2148], ["Ga", 0.3278, 0.195, 0.663], ["Ga", 0.5002, 0.5432, 0.8768], ["O", 0.6675, 0.0605, 0.6587], ["O", 0.0175, 0.3312, 0.7548], ["O", 0.4632, 0.2261, 0.8957], ["Ga", 0.5257, 0.752, 0.775], ["Ga", 0.5881, 0.1521, 0.5515], ["O", 0.9287, 0.5191, 0.5079], ["Ga", 0.9447, 0.2115, 0.6888], ["O", 0.0816, 0.2731, 0.3729], ["O", 0.1127, 0.4945, 0.9065], ["O", 0.6988, 0.5639, 0.5666], ["Ga", 0.3427, 0.3145, 0.8898], ["O", 0.7114, 0.8678, 0.058], ["Ga", 0.8013, 0.5764, 0.4534], ["O", 0.2465, 0.3035, 0.0058], ["O", 0.5313, 0.8768, 0.8606], ["O", 0.2655, 0.2208, 0.5198], ["Ga", 0.2147, 0.9389, 0.7045], ["Ga", 0.0995, 0.6, 0.1885], ["Ga", 0.8674, 0.4724, 0.0969], ["Ga", 0.6684, 0.9096, 0.9147], ["Ga", 0.6034, 0.6886, 0.5397], ["Ga", 0.382, 0.7165, 0.0587], ["O", 0.5883, 0.2552, 0.2457], ["O", 0.1824, 0.4772, 0.1396], ["Ga", 0.3896, 0.9724, 0.183], ["Ga", 0.2683, 0.7089, 0.8197], ["Ga", 0.0396, 0.0154, 0.5351], ["O", 0.9151, 0.8555, 0.1294], ["O", 0.076, 0.7125, 0.4824], ["O", 0.3333, 0.304, 0.2741], ["O", 0.4157, 0.8706, 0.0699], ["O", 0.7534, 0.8718, 0.7946], ["O", 0.4053, 0.6551, 0.7848], ["O", 0.3689, 0.4681, 0.9226], ["O", 0.354, 0.1018, 0.102], ["O", 0.4702, 0.1286, 0.4347], ["O", 0.2807, 0.8783, 0.5814], ["O", 0.8797, 0.1127, 0.7834], ["O", 0.3179, 0.9071, 0.3011], ["O", 0.4932, 0.5826, 0.5241], ["Sr", 0.328, 0.5053, 0.6385], ["Ga", 0.0991, 0.3623, 0.2384], ["O", 0.0721, 0.9245, 0.6586], ["Sr", 0.5844, 0.7927, 0.1928], ["Ga", 0.0804, 0.1262, 0.3068], ["Ga", 0.623, 0.5524, 0.0684], ["O", 0.5284, 0.9889, 0.2445], ["O", 0.6632, 0.0674, 0.9129], ["Sr", 0.0421, 0.2967, 0.9525], ["Sr", 0.4348, 0.9046, 0.4661], ["O", 0.7724, 0.9371, 0.297], ["O", 0.7661, 0.3609, 0.1496], ["O", 0.76, 0.8105, 0.5654], ["O", 0.4791, 0.1807, 0.6589], ["O", 0.2936, 0.6811, 0.4359], ["O", 0.7648, 0.6065, 0.0794], ["O", 0.9675, 0.3434, 0.1576], ["O", 0.2748, 0.0766, 0.7452], ["O", 0.6419, 0.3055, 0.5351], ["Ga", 0.9814, 0.5611, 0.8848], ["Ga", 0.576, 0.1157, 0.3173], ["O", 0.2652, 0.6617, 0.9763], ["O", 0.9342, 0.7074, 0.9159], ["Sr", 0.3939, 0.0099, 0.9072], ["O", 0.9627, 0.5991, 0.1299], ["Ga", 0.1285, 0.2849, 0.5187], ["O", 0.2974, 0.3227, 0.7424], ["Ga", 0.7352, 0.1236, 0.7911], ["Ga", 0.0633, 0.5577, 0.4576], ["Ga", 0.3763, 0.2522, 0.4152], ["Ga", 0.7474, 0.8254, 0.4105], ["O", 0.8653, 0.3224, 0.6032], ["O", 0.3749, 0.6807, 0.2103], ["O", 0.6702, 0.0765, 0.4361], ["O", 0.201, 0.6597, 0.6883], ["O", 0.9415, 0.0911, 0.263], ["Ga", 0.8781, 0.7221, 0.0569], ["Sr", 0.6321, 0.2341, 0.0281], ["O", 0.8904, 0.4446, 0.9468], ["Ga", 0.2356, 0.4982, 0.9926], ["Ga", 0.2087, 0.7428, 0.5503], ["Sr", 0.4139, 0.5169, 0.3263]]}, "run_times": ["r²SCAN and HSE06 on the channel's crystal in our DFT code (8 atoms): 8 s on 16 vCPUs (Intel Xeon).", "melt, quench and vibrations of the glass with PET-MAD, 6 runs (120 atoms): 3,420 to 3,560 s each on 4 vCPUs (AMD EPYC).", "r²SCAN relaxation of the glass in our DFT code, 6 runs (120 atoms): 211 to 1,237 s each on 16 vCPUs (AMD EPYC).", "levels of the glass in our DFT code, once with HSE06 and twice with dielectric-dependent PBE0, 6 runs (120 atoms): 498 to 1,607 s each on 16 vCPUs (AMD EPYC, Intel Xeon).", "melt and quench of the insulator on the channel with PET-MAD, 10 runs (288 atoms): 855 to 1,769 s each on 16 vCPUs (AMD EPYC, Intel Xeon).", "r²SCAN relaxation of the stack in our DFT code, 10 runs (384 atoms): 223 to 893 s each on 16 vCPUs (AMD EPYC, Intel Xeon)."]}